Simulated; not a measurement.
{"formula": "YAgGa5", "space_group": "P4/mmm", "property": "electric field gradients and quadrupole couplings", "method": {"name": "r²SCAN", "program": "dft", "known_error": "In our tests on 74 crystals, 83 quadrupole couplings of various elements lay typically 10% from the measured ones, and within 25% four times in five, though small ones can be far off."}, "notes": ["The gradients are for atoms at rest. Vzz is the tensor's principal value of largest size. A coupling is the size of eQVzz/h, for the isotope's tabulated quadrupole moment Q (Stone, IAEA, INDC(NDS)-0833, 2021). A site's number counts its element's sites in the structure's order."], "caution": "Some of these results are doubtful; see the notes after them.", "values": {"sites": {"Y": {"Vzz_1e21_V_per_m2": -1.31, "asymmetry": 0.0}, "Ag": {"Vzz_1e21_V_per_m2": -0.24, "asymmetry": 0.0}, "Ga1": {"Vzz_1e21_V_per_m2": 4.95, "asymmetry": 0.0, "Vzz_axis": "along c", "isotope": "69Ga", "quadrupole_coupling_size_MHz": 20.5, "highest_NQR_line_MHz": 10.2}, "Ga2": {"Vzz_1e21_V_per_m2": 8.5, "asymmetry": 0.15, "Vzz_axis": "at right angles to c", "isotope": "69Ga", "quadrupole_coupling_size_MHz": 35.2, "highest_NQR_line_MHz": 17.6}}}, "structure": {"cell": {"a": 4.45, "c": 6.844}, "sites": [["Y", "1a", 0, 0, 0], ["Ag", "1b", 0, 0, 0.5], ["Ga", "1c", 0.5, 0.5, 0], ["Ga", "4i", 0, 0.5, 0.2912]], "relaxed_in": "r²SCAN", "starting_structure": "a calculated one from the Alexandria database"}, "ground_state": {"method": "r²SCAN", "program": "dft", "energy_above_hull_meV_per_atom": 102, "magnetic_order": "none"}, "notes_on_the_results": {"notes": ["By Löwdin's projections, Ga1's p orbital along the axis of Vzz holds 0.61 electrons, and the two across it 0.72 each on average; Ga2's p orbital along the axis of Vzz holds 0.53 electrons, and the two across it 0.76 each on average. These counts move charge from anions to cations, so they compare only between sites with like neighbours, and to about 0.03 electron. In our tests such counts followed large changes of a gradient, but not always those of about 10%.", "At Y and Ag, a coarser mesh of k-points may change the gradient by up to a quarter, or by 0.04 × 10²¹ V/m² where it is small."]}, "run_times": {"this_property": ["r²SCAN single point with electric field gradients (7 atoms, 2,916 k-points): 12 s on 16 vCPUs (AMD EPYC).", "r²SCAN single point with electric field gradients (7 atoms, 1,372 k-points): 14 s on 4 vCPUs (AMD EPYC).", "r²SCAN single point (7 atoms, 640 k-points): 10 s on 4 vCPUs (AMD EPYC).", "Together these used 4.8 vCPU-minutes."]}}